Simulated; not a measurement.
{"material": "amorphous Mg₀.₈In₀.₂O₁.₁ on 4H-SiC", "family": "amorphous insulators on GaN and silicon carbide", "design": {"channel": "4H-SiC", "host": "Mg", "guest": "In", "share": 0.2, "nitrogen": 0}, "what": "one cell of amorphous Mg₀.₈In₀.₂O₁.₁", "formula": "In12Mg48O66", "method": "Quenched from the melt with the learned potential PET-MAD, which also gave the vibrations, and relaxed with its cell in r²SCAN (our DFT code). The gap with vibrations is from one snapshot, so its difference from the gap at rest is noisy. A gap is at Γ. It passes over one filled level for every 20 anions, and up to as many empty ones that are spread over fewer than ten atoms. The optical permittivity is from r²SCAN in VASP.", "check_against_measurements": {"summary": "Barriers for holes were compared with 18 photoemission values from three groups, mostly of simple oxides on GaN. A change of insulator within one group's values was 0.63 eV off, against 1.03 eV for predicting no change, but among the metal oxides alone it was hardly better than predicting no change. Barriers for electrons failed the same check (1.6 eV off, no better than no change), and oxynitrides, the interface's own dipole and the other properties are unchecked.", "properties": {"barrier for holes": {"bar": "missed, with an error in a change of 0.63 eV, where 0.5 was allowed and predicting no change gives 1.03", "least_change_taken_as_resolved": "0.65 eV"}}, "failed": {"barrier for electrons": "an error in a change of 1.63 eV, against a bar of 0.50 and 1.60 for predicting no change"}}, "known_limit": "Against 12 measured cases on GaN and SiC, ten of this method's conduction edges were within about 0.8 eV, as often high as low. MgO's was about 3 eV too low, and that of an oxide of Al and Ti 1.5 eV too high. So a change in the barrier for electrons between insulators was no better than predicting none.", "caveats": ["By our own rule, a cell is partly crystallised if its cations' strongest Bragg peak is over half a perfect crystal's. Glassy ones have 0.15 to 0.4 of it, and some lie between.", "The hybrid's gaps of these glasses can miss those of real films by about 2 eV either way. Silica's is 9.9 eV against a measured 8.9 (Afanas'ev and Stesmans, 2000), and MgO's barriers on GaN are 2.3 eV for holes and 0.1 for electrons, against a measured 1.2 and 2.8 (Supardan and colleagues, 2019)."], "quench_ps": 13.8, "partly_crystallised": false, "density_g_cm3": 3.885, "optical_permittivity_zz": 3.219, "gap_ev": {"r2scan": 2.282, "hse06": 3.257, "dielectric_dependent_pbe0": 4.536, "dielectric_dependent_pbe0_with_vibrations": 4.302}, "cations": {"In": {"anions_around": 5.0, "median_bond_angstrom": 2.138}, "Mg": {"anions_around": 4.625, "median_bond_angstrom": 2.024}}, "largest_force_left_ev_angstrom": 0.01, "structure_from_learned_potential": {"lattice_angstrom": [[11.551, 0.0, 0.0], [0.0, 11.551, 0.0], [0.0, 0.0, 11.551]], "sites_fractional": [["In", 0.0231, 0.1116, 0.6032], ["Mg", 0.8905, 0.4677, 0.2907], ["O", 0.8136, 0.5496, 0.9165], ["O", 0.6353, 0.0784, 0.8316], ["Mg", 0.2186, 0.9781, 0.8338], ["In", 0.1345, 0.8712, 0.4429], ["O", 0.6632, 0.6397, 0.7564], ["Mg", 0.4106, 0.3609, 0.8271], ["Mg", 0.6088, 0.2421, 0.7781], ["O", 0.7483, 0.8629, 0.8142], ["O", 0.6373, 0.9453, 0.2819], ["O", 0.1743, 0.2259, 0.2089], ["Mg", 0.5469, 0.571, 0.6519], ["O", 0.8824, 0.7562, 0.1965], ["In", 0.9254, 0.905, 0.7861], ["O", 0.1751, 0.084, 0.6937], ["In", 0.6507, 0.5837, 0.1561], ["O", 0.2137, 0.7773, 0.0947], ["Mg", 0.948, 0.5984, 0.836], ["Mg", 0.3113, 0.1592, 0.3328], ["O", 0.2214, 0.9987, 0.3353], ["O", 0.2836, 0.8413, 0.528], ["Mg", 0.266, 0.4295, 0.5548], ["O", 0.3281, 0.3101, 0.6687], ["O", 0.5378, 0.1837, 0.6353], ["O", 0.2551, 0.5418, 0.3097], ["O", 0.368, 0.5207, 0.8875], ["Mg", 0.116, 0.3161, 0.3879], ["Mg", 0.4785, 0.9956, 0.8836], ["Mg", 0.2121, 0.4042, 0.195], ["Mg", 0.7274, 0.973, 0.946], ["Mg", 0.2056, 0.4672, 0.9115], ["O", 0.5003, 0.2541, 0.9299], ["O", 0.4117, 0.0693, 0.4539], ["O", 0.8598, 0.4988, 0.6731], ["In", 0.516, 0.0371, 0.1839], ["Mg", 0.4992, 0.2975, 0.0995], ["Mg", 0.8791, 0.22, 0.3815], ["O", 0.0659, 0.9497, 0.1765], ["Mg", 0.4964, 0.763, 0.2473], ["Mg", 0.6555, 0.326, 0.3056], ["O", 0.6468, 0.2109, 0.1634], ["Mg", 0.3861, 0.8174, 0.0447], ["Mg", 0.0536, 0.0667, 0.3072], ["Mg", 0.6425, 0.174, 0.9812], ["O", 0.9611, 0.7328, 0.7186], ["O", 0.4346, 0.5033, 0.5086], ["Mg", 0.7351, 0.8373, 0.1777], ["O", 0.7475, 0.2983, 0.8806], ["Mg", 0.1913, 0.2441, 0.7559], ["O", 0.432, 0.6631, 0.125], ["Mg", 0.3574, 0.6736, 0.5164], ["O", 0.2835, 0.3137, 0.4086], ["Mg", 0.4923, 0.3393, 0.5782], ["O", 0.6768, 0.5805, 0.5339], ["O", 0.3962, 0.1663, 0.1768], ["Mg", 0.1363, 0.6677, 0.7], ["O", 0.5762, 0.0082, 0.0234], ["Mg", 0.2354, 0.9413, 0.1648], ["O", 0.018, 0.2647, 0.7281], ["In", 0.4125, 0.42, 0.337], ["O", 0.9218, 0.1552, 0.229], ["O", 0.8723, 0.0613, 0.8943], ["O", 0.7998, 0.3639, 0.384], ["Mg", 0.0448, 0.7813, 0.1717], ["In", 0.5885, 0.1148, 0.4747], ["O", 0.0757, 0.7375, 0.3396], ["Mg", 0.4436, 0.5151, 0.0384], ["In", 0.1036, 0.5694, 0.415], ["O", 0.4752, 0.7577, 0.4151], ["O", 0.7598, 0.1087, 0.4041], ["Mg", 0.7224, 0.4774, 0.7904], ["O", 0.647, 0.9572, 0.5498], ["O", 0.0299, 0.1891, 0.4435], ["O", 0.9425, 0.3568, 0.02], ["O", 0.5662, 0.4088, 0.7233], ["O", 0.3748, 0.9952, 0.7501], ["O", 0.2338, 0.7694, 0.8014], ["O", 0.399, 0.8944, 0.2099], ["O", 0.5804, 0.4818, 0.2926], ["O", 0.6859, 0.734, 0.0463], ["O", 0.095, 0.4151, 0.5225], ["Mg", 0.265, 0.6292, 0.1625], ["Mg", 0.8237, 0.9693, 0.4959], ["O", 0.803, 0.9745, 0.0994], ["Mg", 0.5778, 0.6043, 0.4075], ["Mg", 0.7641, 0.0832, 0.2266], ["Mg", 0.6962, 0.9933, 0.705], ["O", 0.2067, 0.6095, 0.56], ["O", 0.2525, 0.3001, 0.9036], ["O", 0.6017, 0.4493, 0.0466], ["Mg", 0.6361, 0.7461, 0.8825], ["Mg", 0.3732, 0.915, 0.3982], ["O", 0.6558, 0.7117, 0.2888], ["O", 0.004, 0.6703, 0.9955], ["O", 0.8716, 0.0208, 0.6543], ["O", 0.1742, 0.513, 0.07], ["O", 0.0428, 0.4095, 0.2535], ["Mg", 0.1337, 0.7654, 0.943], ["O", 0.8287, 0.5212, 0.1474], ["Mg", 0.3826, 0.6762, 0.8271], ["Mg", 0.6374, 0.8371, 0.4282], ["In", 0.973, 0.0131, 0.0412], ["Mg", 0.3568, 0.8443, 0.6833], ["O", 0.0955, 0.523, 0.7888], ["O", 0.0646, 0.9152, 0.8987], ["Mg", 0.0052, 0.506, 0.0755], ["O", 0.2957, 0.0005, 0.9965], ["Mg", 0.3751, 0.1161, 0.629], ["O", 0.43, 0.6931, 0.6685], ["Mg", 0.8436, 0.6689, 0.0461], ["In", 0.2549, 0.178, 0.0411], ["Mg", 0.8069, 0.4764, 0.5106], ["In", 0.7915, 0.6882, 0.6367], ["O", 0.9934, 0.9708, 0.4548], ["O", 0.5363, 0.2856, 0.4149], ["O", 0.4714, 0.806, 0.8988], ["O", 0.3792, 0.4037, 0.1535], ["O", 0.8015, 0.7977, 0.4875], ["In", 0.9263, 0.2356, 0.8837], ["O", 0.0694, 0.1616, 0.9982], ["Mg", 0.8898, 0.7265, 0.3608], ["O", 0.9187, 0.5724, 0.4194], ["Mg", 0.0138, 0.4256, 0.6691], ["Mg", 0.7761, 0.4152, 0.0126], ["Mg", 0.0173, 0.2601, 0.1394]]}, "structure_after_r2scan": {"lattice_angstrom": [[11.48, -0.121, 0.123], [-0.121, 11.73, 0.098], [0.123, 0.098, 11.432]], "sites_fractional": [["In", 0.0306, 0.1298, 0.6194], ["Mg", 0.8885, 0.4628, 0.2932], ["O", 0.8078, 0.5547, 0.9202], ["O", 0.6397, 0.0814, 0.8246], ["Mg", 0.2221, 0.9995, 0.8392], ["In", 0.1233, 0.8588, 0.4195], ["O", 0.655, 0.638, 0.7609], ["Mg", 0.414, 0.3731, 0.8328], ["Mg", 0.5991, 0.2407, 0.7761], ["O", 0.7546, 0.8646, 0.8176], ["O", 0.6294, 0.927, 0.2793], ["O", 0.176, 0.2355, 0.2118], ["Mg", 0.5415, 0.5685, 0.6526], ["O", 0.8831, 0.7568, 0.1997], ["In", 0.9332, 0.8975, 0.78], ["O", 0.1899, 0.1073, 0.699], ["In", 0.6425, 0.5836, 0.1579], ["O", 0.2261, 0.7818, 0.0818], ["Mg", 0.948, 0.597, 0.8405], ["Mg", 0.3123, 0.1526, 0.3382], ["O", 0.2202, 0.9969, 0.3263], ["O", 0.2646, 0.8354, 0.5221], ["Mg", 0.2586, 0.4348, 0.5505], ["O", 0.3213, 0.3457, 0.6809], ["O", 0.513, 0.185, 0.6408], ["O", 0.2594, 0.5225, 0.3159], ["O", 0.3764, 0.5297, 0.8908], ["Mg", 0.1198, 0.3069, 0.3852], ["Mg", 0.4792, 0.9893, 0.882], ["Mg", 0.2141, 0.411, 0.19], ["Mg", 0.7324, 0.9795, 0.9429], ["Mg", 0.2102, 0.4813, 0.9118], ["O", 0.498, 0.2541, 0.9315], ["O", 0.4111, 0.0572, 0.4544], ["O", 0.8567, 0.4984, 0.6764], ["In", 0.5175, 0.0353, 0.1854], ["Mg", 0.5081, 0.3029, 0.0994], ["Mg", 0.8801, 0.2137, 0.3867], ["O", 0.0713, 0.948, 0.1614], ["Mg", 0.5155, 0.7766, 0.2514], ["Mg", 0.6583, 0.3219, 0.3112], ["O", 0.6534, 0.2152, 0.1607], ["Mg", 0.3973, 0.7997, 0.0523], ["Mg", 0.0512, 0.0585, 0.2968], ["Mg", 0.641, 0.175, 0.9785], ["O", 0.9613, 0.7283, 0.7181], ["O", 0.4338, 0.5052, 0.5047], ["Mg", 0.7444, 0.8446, 0.174], ["O", 0.7462, 0.2998, 0.8862], ["Mg", 0.1951, 0.2642, 0.7669], ["O", 0.44, 0.6596, 0.1445], ["Mg", 0.3516, 0.6707, 0.5123], ["O", 0.286, 0.2995, 0.4242], ["Mg", 0.4767, 0.3399, 0.5831], ["O", 0.6756, 0.5761, 0.5341], ["O", 0.4033, 0.1656, 0.185], ["Mg", 0.1343, 0.6629, 0.6957], ["O", 0.58, 0.0121, 0.0219], ["Mg", 0.2419, 0.9432, 0.1503], ["O", 0.0193, 0.2725, 0.7326], ["In", 0.4112, 0.4087, 0.3385], ["O", 0.9262, 0.1599, 0.2304], ["O", 0.8808, 0.0635, 0.8806], ["O", 0.8026, 0.3568, 0.3936], ["Mg", 0.0447, 0.7816, 0.1647], ["In", 0.5833, 0.1167, 0.484], ["O", 0.1282, 0.7193, 0.3042], ["Mg", 0.4337, 0.5185, 0.0484], ["In", 0.0981, 0.5635, 0.4068], ["O", 0.47, 0.7607, 0.4156], ["O", 0.7518, 0.1072, 0.3974], ["Mg", 0.7147, 0.4781, 0.7976], ["O", 0.6485, 0.9647, 0.5565], ["O", 0.0314, 0.1738, 0.4462], ["O", 0.9444, 0.3654, 0.0216], ["O", 0.566, 0.4066, 0.7235], ["O", 0.3714, 0.98, 0.7497], ["O", 0.2345, 0.7526, 0.7962], ["O", 0.4008, 0.8914, 0.205], ["O", 0.5821, 0.473, 0.2948], ["O", 0.6866, 0.7369, 0.0531], ["O", 0.0845, 0.4092, 0.5152], ["Mg", 0.2556, 0.6454, 0.1884], ["Mg", 0.8264, 0.964, 0.4854], ["O", 0.8088, 0.9826, 0.0958], ["Mg", 0.5703, 0.595, 0.4103], ["Mg", 0.7693, 0.0923, 0.2195], ["Mg", 0.7116, 0.9933, 0.7063], ["O", 0.1985, 0.603, 0.554], ["O", 0.2543, 0.317, 0.9156], ["O", 0.5969, 0.4546, 0.0436], ["Mg", 0.641, 0.7452, 0.8868], ["Mg", 0.3646, 0.9097, 0.3927], ["O", 0.6638, 0.7013, 0.2998], ["O", 0.0055, 0.6729, 0.998], ["O", 0.8907, 0.0121, 0.6414], ["O", 0.1828, 0.5281, 0.0733], ["O", 0.0425, 0.415, 0.2503], ["Mg", 0.1402, 0.7654, 0.9379], ["O", 0.8237, 0.522, 0.1537], ["Mg", 0.3895, 0.6809, 0.8248], ["Mg", 0.6246, 0.8388, 0.448], ["In", 0.9818, 0.0164, 0.0282], ["Mg", 0.3404, 0.8373, 0.6765], ["O", 0.0927, 0.5214, 0.7906], ["O", 0.0732, 0.9153, 0.8895], ["Mg", 0.0115, 0.5102, 0.0824], ["O", 0.2974, 0.0239, 0.9939], ["Mg", 0.3635, 0.0982, 0.6274], ["O", 0.4293, 0.6952, 0.6608], ["Mg", 0.8432, 0.6674, 0.0517], ["In", 0.2677, 0.1924, 0.0478], ["Mg", 0.8034, 0.4732, 0.5151], ["In", 0.7892, 0.6818, 0.6403], ["O", 0.9752, 0.9414, 0.4053], ["O", 0.5356, 0.2822, 0.4213], ["O", 0.4782, 0.8052, 0.9033], ["O", 0.3795, 0.3933, 0.1536], ["O", 0.7868, 0.7952, 0.4964], ["In", 0.9239, 0.2415, 0.8903], ["O", 0.0708, 0.1705, 0.9955], ["Mg", 0.8324, 0.7086, 0.3561], ["O", 0.9135, 0.5761, 0.4149], ["Mg", 0.0119, 0.4296, 0.669], ["Mg", 0.7752, 0.4184, 0.0184], ["Mg", 0.0208, 0.2647, 0.137]]}, "run_times": ["r²SCAN and HSE06 on the channel's crystal in our DFT code (8 atoms): 8 s on 16 vCPUs (Intel Xeon).", "melt, quench and vibrations of the glass with PET-MAD, 6 runs (126 atoms): 3,354 to 9,515 s each on 4 vCPUs (AMD EPYC).", "r²SCAN relaxation of the glass in our DFT code, 6 runs (126 atoms): 124 to 607 s each on 16 vCPUs (AMD EPYC, Intel Xeon).", "levels of the glass in our DFT code, once with HSE06 and twice with dielectric-dependent PBE0, 6 runs (126 atoms): 313 to 663 s each on 16 vCPUs (AMD EPYC, Intel Xeon).", "melt and quench of the insulator on the channel with PET-MAD, 10 runs (306 atoms): 791 to 1,915 s each on 16 vCPUs (AMD EPYC, Intel Xeon).", "r²SCAN relaxation of the stack in our DFT code, 10 runs (402 atoms): 242 to 2,061 s each on 16 vCPUs (AMD EPYC, Intel Xeon)."]}